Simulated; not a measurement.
{"material": "amorphous Ta₅₆Au₃₅Ti₉", "nominal_atomic_percent": {"Au": 35.0, "Ta": 56.0, "Ti": 9.0}, "how_its_cells_were_made": "The learned potential PET-MAD-S 1.6 cooled 6 melts of about 100 atoms (starting temperature 2600 to 2800 K) at 21 to 180 K/ps, with its pressure corrected to DFT's, to 45% of their starting temperature, and then to 300 K in a few ps. VASP, in r²SCAN at one k-point, without spin, then relaxed each glass's atoms and volume at 0 K. So fast a quench leaves more disorder than a real glass has, and the composition may really crystallise or unmix.", "cells": 6, "density": {"method": "The volume that VASP's r²SCAN gave after the learned potential's quench.", "known_error": "Against 31 measured amorphous metals it was 3% high on average, and its root-mean-square error in a change was 9%.", "g_per_cm3": 16.0}, "resistivity": {"method": "Calculated by the Kubo–Greenwood formula, in r²SCAN without spin, by our plane-wave PAW DFT code, at 500 eV on a shifted 3×3×3 mesh. The formula's delta function is broadened to a half-width of 0.1 eV at 1/e of its height. The cells' conductivities are averaged over the axes and then over the cells. The structure is VASP's relaxed one, with no thermal motion, so the temperature enters only by the Fermi function. Spin–orbit coupling, localisation beyond the cell, and a real sample's impurities, voids and surfaces are left out.", "known_error": "It narrowly missed our bar on 93 measured amorphous metals with under 40% of Mn, Fe and Co. It was about 10% low on average, and the root-mean-square error of the logarithm was 26% (32% among films), against 53% for one constant. By a split made afterwards, the 71 that are based on transition metals give 21% against 28%, with 83% of clearly different pairs in the right order, where our bar is 85%. All ten that measure over 300 µΩ cm came out at 0.4 to 0.7 of that. Only one of the 93 held nitrogen, and none was a boride or phosphide of an early transition metal.", "numerical_tests": "In tests on other cells, a 4×4×4 mesh moved seven resistivities by −2 to +7%. In PBEsol, 200 atoms moved three glasses' by about 1%, and raised a better conductor's by 19%. Our own sum on VASP's matrix elements agreed within 3% in three cells, in r²SCAN and PBEsol.", "cautions": ["Some of these results are doubtful; see the notes after them."], "at_300_k_microohm_cm": 176.0, "its_standard_error_over_the_cells": 4.0, "by_cell_microohm_cm": {"1": 173.0, "2": 164.0, "3": 169.0, "4": 186.0, "5": 183.0, "6": 181.0}, "at_other_broadenings_microohm_cm": {"0.05 eV": 186.0, "0.2 eV": 168.0, "0.4 eV": 161.0}, "notes_on_the_results": {"cautions": ["In cell 4, Bragg reflections are stronger than in most of our glasses, and such partial order can lower the resistivity.", "In cells 4 and 5, the program found no broadening at which the conductivity is level at 300 K.", "Among the checked alloys that were calculated at 100 to 200 µΩ cm, one constant did as well as this method (22%), so a small difference from another such alloy may not be real."]}}, "thermal_conductivity": {"method": "The electrons' part is from the same Kubo–Greenwood sums, in r²SCAN without spin, by our plane-wave PAW DFT code. The vibrations' part is by the harmonic theory of Allen and Feldman, in r²SCAN without spin, by our plane-wave PAW DFT code. That relaxed the atoms of cells 1 and 2 again, and found the force constants by perturbation theory, at 500 eV and Γ with the levels smeared by 0.2 eV. They were interpolated to 4×4×4 wavevectors, and the theory's delta function was given a standard deviation of 0.37 to 0.39 meV. The structure is frozen at every temperature. Anharmonicity and the long free paths of sound waves are left out.", "known_error": "It failed our check on 17 totals from laboratories, with a root-mean-square error of the logarithm of 44%, against 42% for a guess from one resistivity for all. Without one paper's three Fe–Sn films, whose values are indirect, those are 27 and 39%. By a split made afterwards, the seven non-magnetic ones, all bulk glasses of Zr or Pd, give 9 and 15%, but are too few to judge by. The electrons' part has the resistivity's error. In five non-magnetic glasses the vibrations' part was 0.4 to 0.8 of what the measured total leaves after the Wiedemann–Franz law. Only room temperature was compared.", "total_at_300_k_w_per_m_k": 4.68, "electrons_part_at_300_k_w_per_m_k": 4.25, "their_lorenz_number_v2_per_k2": 2.49e-08, "vibrations_part_at_300_k_w_per_m_k": 0.43, "total_by_temperature_w_per_m_k": {"100 K": 1.76, "150 K": 2.5, "200 K": 3.23, "250 K": 3.95, "300 K": 4.68, "400 K": 6.14, "500 K": 7.62, "600 K": 9.11}}, "thermopower": {"method": "The same Kubo–Greenwood sums, in r²SCAN without spin, by our plane-wave PAW DFT code.", "known_error": "It isn't converged in the mesh or the broadening, and halving or doubling that flipped its sign in about a third of 270 alloys. In three papers' nine glasses, eight of them based on Ca or Ga, its sign was right, and its root-mean-square error was 4 µV/K, against 6 for guessing zero. It didn't follow their changes with composition.", "at_300_k_microvolt_per_k": 1.9, "its_standard_error_over_the_cells": 1.0, "at_other_broadenings_microvolt_per_k": {"0.05 eV": 3.3, "0.2 eV": 2.2}}, "density_of_states": {"method": "Our sums over the same levels, in r²SCAN without spin, by our plane-wave PAW DFT code, each broadened by exp(−x²/s²) with s = 0.15 eV, and counting both spins.", "known_error": "It wasn't checked against measurements. A measured Sommerfeld coefficient is larger than the bare one, by the electrons' coupling to vibrations and spins.", "at_the_fermi_level_per_ev_and_atom": 0.74, "bare_sommerfeld_coefficient_mj_per_k2_and_mole_of_atoms": 1.7, "by_depth_below_the_fermi_level_per_ev_and_atom": {"0.5 eV": 0.87, "1 eV": 0.97, "1.5 eV": 0.95, "2 eV": 0.79, "2.5 eV": 0.62, "3 eV": 0.63, "3.5 eV": 0.68, "4 eV": 0.81, "4.5 eV": 1.02, "5 eV": 1.21, "5.5 eV": 1.27, "6 eV": 1.41, "6.5 eV": 1.28, "7 eV": 0.63, "7.5 eV": 0.22, "8 eV": 0.11}}, "thermodynamics": {"method": "Our harmonic sums over the modes of cells 1 and 2, in r²SCAN without spin, by our plane-wave PAW DFT code, at constant volume and with no part for electrons or spins.", "known_error": "They weren't checked against measurements. They leave out anharmonicity, expansion, the glass transition and the configurational entropy.", "heat_capacity_j_per_g_k": {"100 K": 0.11, "150 K": 0.126, "200 K": 0.133, "250 K": 0.136, "300 K": 0.138, "400 K": 0.14, "500 K": 0.141, "600 K": 0.142}, "vibrational_entropy_at_300_k_j_per_k_and_mole_of_atoms": 42.4, "zero_point_energy_mev_per_atom": 22.2}, "notes_on_the_results": {"remarks": ["2 of the 6 melts showed Bragg peaks at first, and ended amorphous only when cooled again, faster."]}, "run_times": ["r²SCAN ground state and Kubo–Greenwood sums in our DFT code, 6 runs (99 to 101 atoms): 451 to 568 s each on 16 vCPUs (AMD EPYC).", "r²SCAN relaxation, perturbation theory and Allen–Feldman sums in our DFT code, 2 runs (99 to 101 atoms): 1,078 to 1,155 s each on 16 vCPUs (AMD EPYC)."]}